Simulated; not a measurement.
{"formula": "CrN", "space_group": "Pmmn", "property": "relaxed structure and ground state", "method": {"name": "PBEsol", "program": "dft", "in_general": "The crystal is relaxed with density functional theory in a plane-wave PAW code, using PBEsol, a GGA functional, with spin. DFT starts from a learned potential's guess (PET-MAD or PET-OMat) where that lies near the starting structure, and from the starting structure too where the guess goes far. A few collinear magnetic orders are tried wherever a moment survives, and the relaxation keeps the starting symmetry unless such an order lowers it. All this is at 0 K, for perfectly ordered crystals, without zero-point energy, spin–orbit coupling, a Hubbard U or long-range dispersion forces."}, "values": {"volume_Å3_per_atom": 8.36, "density_g_per_cm3": 6.55, "formation_energy_eV_per_atom": -0.592, "band_gap_eV": 0.0, "magnetic_order": "antiferromagnetic", "net_spin_moment_μB_per_formula_unit": 0.0, "largest_atomic_spin_moment_μB": 1.87}, "structure": {"origin_choice": 2, "cell": {"a": 2.965, "b": 4.014, "c": 2.811}, "sites": [["Cr", "2a", 0.25, 0.25, 0.1986], ["N", "2b", 0.25, 0.75, 0.289]], "relaxed_in": "PBEsol", "starting_structure": "a measured one from the Crystallography Open Database", "before_relaxation": {"space_group": "Fm-3m", "cell": {"a": 4.148}, "sites": [["Cr", "4a", 0, 0, 0], ["N", "4b", 0.5, 0.5, 0.5]]}}, "measured": ["Measured at an unlisted temperature, in space group Fm-3m: a = 4.148 Å (Nolze et al., Mineralogical Magazine, 2006; COD 9016422). The relaxed volume is 6.2% smaller. The relaxed crystal is less symmetric than the measured one: its cell's shape differs by strains of up to 3.2%, and its atoms are displaced by up to 0.14 Å. The measured crystal has half as many atoms in its primitive cell."], "notes_on_the_results": {"notes": ["Relaxed CrN: space group Pmmn, 4 atoms in the primitive cell, 8.36 Å³ per atom, 6.55 g/cm³", "The crystal began in space group Fm-3m with 2 atoms in the primitive cell, and lost some of that symmetry.", "Neighbours: Cr has 6 N (4 at 2.02 and 2 at 2.07 Å) and 12 Cr at 2.73 to 3.02 Å [CrN₆ octahedron, angles 85 to 95°]. N has 6 Cr (4 at 2.02 and 2 at 2.07 Å).", "Formation energy: −0.592 eV per atom, from bcc Cr (space group Im-3m) and N₂ molecules.", "Magnetism: antiferromagnetic, with no net moment. Spins are opposed in all of the Cr–Cr pairs at 2.73 Å and in all at 2.81 Å. The spins form (001) layers 1.1 to 1.7 Å apart, two up and two down. In the usual cubic axes of the undistorted crystal, they are (110) layers. The pairs that N bridges at over 140° are Cr–N–Cr at 4.01 Å (166°), all parallel; and Cr–N–Cr at 4.09 Å (179°), all opposed. The moments within atomic spheres, whose radii are about 0.4 of each atom's shortest bond and so grow with it, are Cr ±1.87 μB.", "This is the lowest state found from 19 collinear starts. On the structure relaxed from parallel spins, rougher runs with fewer k-points give the states these energies in meV per Cr, by the share of Cr–Cr pairs that are opposed: 2/3 at 2.86 Å and 1/3 at 4.05 Å, −184; 2/3 at 2.86 Å and none at 4.05 Å, −149; 7/12 at 2.86 Å and half at 4.05 Å, −132; this order (half at 2.86 Å and 2/3 at 4.05 Å), −124; half at 2.86 Å and all at 4.05 Å, −106; parallel, 0. With each relaxed and with the full k-points, this state lies 265 meV per Cr below parallel spins. The order that is lowest in the list ends 70 meV per Cr above this one. The list leaves out further states, from −64 up.", "This order ends lower than in the list, after a relaxation that strains the crystal by up to 3.6% and shifts atoms by up to 0.15 Å.", "Band gap (PBEsol): none, as the valence and conduction bands overlap, by at least 0.63 eV. The density of states at the Fermi level, averaged over about 0.1 eV, is 0.27 per eV per atom."]}, "run_times": {"this_calculation": ["PBEsol single point, 26 runs: from 1 s (2 atoms, 8×8×8 k-mesh, spin-polarised) to 88 s (8 atoms, 1,296 k-points, spin-polarised) on 4 vCPUs (Intel Xeon), summing to 4.3 min.", "PBEsol single point (8 atoms, 1,024 k-points, spin-polarised, light settings): 12 s on 16 vCPUs (Intel Xeon).", "PBEsol relaxation, 7 runs: from 7 s (2 atoms, 17×17×17 k-mesh, 5 steps) to 86 s (8 atoms, 600 k-points, spin-polarised, 6 steps) on 4 vCPUs (Intel Xeon), summing to 4.5 min.", "PBEsol relaxation, 4 runs (spin-polarised): from 10 s (4 atoms, 6,912 k-points, 4 steps) to 4.3 min (8 atoms, 560 k-points, 12 steps) on 16 vCPUs (Intel Xeon), summing to 9.2 min.", "PBEsol single point with band energies, 3 runs (8 atoms, 1,296 k-points, spin-polarised): from 13 s (bands at 506 k-points) to 20 s (bands at 844 k-points) on 16 vCPUs (Intel Xeon), summing to 52 s.", "PBEsol single point with band energies, 2 runs (8 atoms, 1,296 k-points, spin-polarised): 78 s (bands at 7 k-points) and 84 s (bands at 27 k-points) on 4 vCPUs (Intel Xeon).", "Together these used 3.5 vCPU-hours."]}}